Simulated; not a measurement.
{"formula": "Hf2Zn2In", "space_group": "Cmmm", "property": "optical response and colour of a metal", "method": {"name": "r²SCAN", "program": "dft", "known_error": "In our tests on 21 metals, its reflectance near 633 nm missed the measured one by 4 percentage points in the median, but by 19 to 28 in copper, TiN and AuAl₂, and in an earlier test by 38 in VN."}, "notes": ["The spectrum is that of independent particles, without local fields or spin–orbit coupling. The free electrons' damping isn't calculated, but taken as 0.1 eV. The transitions between bands are smeared by 0.1 eV, and their lifetimes, which would smooth peaks and dips, are left out.", "A reflectance is a flat surface's at normal incidence, and the colour is that of its mirror reflection in daylight. They and ε are means over polarisations. The film is free-standing and has that mean ε, and the sunlight is AM1.5G. The sphere is far smaller than the wavelength, and a value for a range is a mean over photon energy.", "The lowest plasmon is taken as the first energy at which ε₁ rises through zero with an ε₂ under 2, or under 5 if that zero is sharp. The strongest peak of energy loss can lie far higher. Over 8 eV ε₁ often grazes zero, so the plasmon can be many eV wide, and another zero could have counted. Its energy hasn't been tested against measurement."], "structure": {"cell": {"a": 4.273, "b": 13.533, "c": 3.17}, "sites": [["Hf", "4i", 0, 0.1228, 0], ["Zn", "4j", 0, 0.2977, 0.5], ["In", "2c", 0.5, 0, 0.5]], "relaxed_in": "r²SCAN", "starting_structure": "a calculated one from the Open Quantum Materials Database"}, "values": {"unscreened_plasma_energy_of_free_electrons_eV": 3.69, "least_unscreened_plasma_energy_over_polarisations_eV": 3.31, "polarisation_of_plasmon_and_onset": "along c", "lowest_plasmon_eV": 15.62, "interband_onset_eV": null, "reflectance_percent": {"450 nm": 52, "550 nm": 51, "633 nm": 52, "650 nm": 52}, "permittivity_at_633_nm": {"ε1": 3.4, "ε2": 21}, "interband_ε2": {"0.5 eV": 29, "0.75 eV": 25, "1 eV": 29, "1.25 eV": 28, "1.5 eV": 27, "2 eV": 21, "3 eV": 15, "5 eV": 11}, "colour_CIELAB": {"L*": 77, "a*": 1, "b*": 0, "C*": 1}, "sunlight_absorbed_by_an_opaque_piece_percent": 46, "daylight_through_a_10_nm_film_percent": 23, "width_of_hyperbolic_range_eV": 0.0, "absorption_of_a_small_sphere_in_water_um2_per_um3": {"400 to 700 nm": 14, "700 to 1350 nm": 4.8}, "mean_interband_ε2_from_800_to_2500_nm": 28}, "ground_state": {"method": "r²SCAN", "program": "dft", "energy_above_hull_meV_per_atom": 0, "magnetic_order": "none"}, "notes_on_the_results": {"notes": ["The free electrons' plasma energy is 3.69 eV (3.5 along a, 3.3 along b and 4.2 along c). The plasmon is given for light polarised along c, where the crystal conducts best. That polarisation's ε₁ first rises through zero at 0.71 eV, but with an ε₂ of 30 that is too damped to count as a plasmon. The lowest zero that is sharp, or has little loss, is the plasmon at 15.62 eV.", "Up to 8 eV, the mean ε₂ of the transitions between bands has a local peak of 29 at 1.0 eV. For light polarised along c, the ε₂ of the transitions between bands is already over 1 at 0.3 eV, the lowest energy that is looked at, so no onset is given. A clear window, in which it stays under 1 just above the plasmon, is looked for only where the plasmon lies under 5 eV.", "At 633 nm, depending on the polarisation, it reflects 48% along a, 54% along b and 54% along c, a contrast of 6 points.", "The absorption of a small sphere of it in water has no strong, clear peak between 0.5 and 5 eV, but rises to 47 μm² per μm³ by 5 eV. The sphere's plasmon needs ε₁ near −3.5 and a small ε₂.", "From 2.13 eV to 2.92 eV, ε₁ is negative for one polarisation and positive for another, and that is the widest of several such stretches. But to count as hyperbolic it has to be larger in size than ε₂ in both, and no such range is 0.05 eV wide. Within that stretch it comes nearest at 2.32 eV, where ε is 7.0 + 16i along a, 1.6 + 17i along b and −3.3 + 20i along c."]}, "run_times": {"this_property": ["r²SCAN single point with independent-particle optics (5 atoms, 640 k-points, 160-point k-mesh for the optics, 83 bands, k·p interpolation between the k-points): 55 s on 4 vCPUs (AMD EPYC)."]}}